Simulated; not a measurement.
{"formula": "Ba4Nb2TeO12", "space_group": "R3m", "property": "point defect", "of": {"defect": "Ti on Nb's site", "site": ["Nb", "3a", 0, 0, 0.2854]}, "method": {"name": "r²SCAN supercell at one k-point, searched from several starting structures in PBEsol, relaxed in VASP, given its energies by single points in our DFT code, corrected for its size, and set against HSE06's band edges", "program": "VASP 6.6.1 for the supercells' structures, with our DFT code for their energies, our DFT code for the band edges and the permittivity, and pydefect 0.10.1 for the correction", "known_error": "Twenty-four acceptors' levels were 0.26 eV from measured ones on average, and mostly too deep, and localised holes were up to 0.8 eV too deep; formation energies were 0.5 eV off for Schottky and Frenkel pairs, nearly all in halides, and a like calculation of neutral oxygen vacancies was 0.8 eV off. All those tests but the oxygen vacancies' had VASP's energies for the supercells, and not our DFT code's. The cells weren't relaxed again in our DFT code, which would usually change the energies only slightly. A capture's relaxation and emission peak are more sensitive to that."}, "notes": ["Where Ti has a partly filled d or f shell, its levels are less sure, since r²SCAN misplaces such a shell.", "The remaining notes are on the crystal's structure and ground state.", "In a wide-gap oxide of Ti, V, Nb, Ta, Mo or W, the gap in r²SCAN is typically 0 to 15% below the measured edge of absorption, by our tests."], "caution": "Some of these results are doubtful; see the notes after them.", "structure": {"cell": {"a": 5.793, "c": 28.393}, "sites": [["Ba", "3a", 0, 0, 0], ["Ba", "3a", 0, 0, 0.1478], ["Ba", "3a", 0, 0, 0.4228], ["Ba", "3a", 0, 0, 0.576], ["Nb", "3a", 0, 0, 0.2854], ["Nb", "3a", 0, 0, 0.8642], ["Te", "3a", 0, 0, 0.7063], ["O", "9b", 0.161, 0.839, 0.7402], ["O", "9b", 0.1695, 0.8305, 0.5023], ["O", "9b", 0.1711, 0.8289, 0.9172], ["O", "9b", 0.1721, 0.8279, 0.3299]], "relaxed_in": "r²SCAN", "starting_structure": "a guess, made by putting other elements into another crystal's structure, and relaxing or resizing it with learned potentials"}, "values": {"host_band_gap_eV": 4.43, "stable_charges": null, "transition_levels": [{"charges": "+1/0", "above_valence_band_eV": null, "below_conduction_band_eV": null}, {"charges": "0/-1", "above_valence_band_eV": null, "below_conduction_band_eV": null}], "formation_energy_with_fermi_level_at_valence_band_top_eV": {"+1": null, "0": 1.37, "-1": 2.3}, "formation_energy_with_fermi_level_in_mid_gap_eV": 0.09, "growth_for_these_energies": {"favours_the_defect": "most", "chemical_potentials_from_elements_at_0_K_eV": {"Ti": -8.26, "Nb": -8.29}, "in_equilibrium_with": ["O₂ gas at 1000 K and 1 bar", "solid Ba₅Nb₄O₁₅ from the Materials Project", "solid Ba₃Te₂O₉ from the Materials Project", "solid Ba₃TeO₆ (structure by analogy)", "solid BaTiO₃ from the Materials Project"]}, "unpaired_electrons": {"+1": null, "0": 1, "-1": 0}, "capture_of_a_carrier": {"charge_before": 0, "captures": "electron", "zero_phonon_line_eV": 3.5, "relaxation_energy_eV": 1.03, "mean_phonon_energy_meV": 50, "huang_rhys_factor": 20.4, "classical_barrier_to_nonradiative_capture_eV": 1.48, "emission_peak_if_radiative_eV": 2.47, "emission_width_at_300_K_eV": 0.62}}, "ground_state": {"method": "r²SCAN", "program": "our DFT code", "energy_above_hull_meV_per_atom": 1, "magnetic_order": "none"}, "notes_on_the_results": {"notes": ["Charges from +1 to −1 were calculated, in a supercell of 57 atoms whose images lie 10.0 Å apart. There, at one mean-value k-point, away from Γ, VASP relaxed ten defect structures with PBEsol, and then, with r²SCAN, the best at each charge that the defect held. A relaxation stops, often at its first step in the second functional, once it is predicted to gain under 4 meV more in the first or 8 meV in the second, and that gain is counted. One that runs out of steps may have up to 50 meV left. The size correction (after Kumagai and Oba) uses a static permittivity of 17 to 35 by axis. Of two sites it is on the one that is lowest at a charge of −1, by 0.36 eV in PBEsol. Its other charges were started only there, and on another site its levels may differ.", "Aligned by the mean electrostatic potential, HSE06's valence-band top lies 0.80 eV below r²SCAN's, and its conduction-band bottom 0.33 eV above r²SCAN's, whose gap is 3.31 eV with the supercell's settings. These values leave out spin–orbit coupling, which narrows the ground state's gap by 0.02 eV. Unless it is said below, a deep level stays put while those edges move, so its depth changes by that edge's shift.", "The formation energies and levels are from single points in our DFT code with r²SCAN, at the same k-point, on the structures that VASP relaxed: the perfect cell's and the defect's at charges of +1 and −1, and also as the trapped hole distorts it. The elements' energies are our DFT code's too, as the chemical potentials are. The structures, the spins, the orbitals that decide which states count and the relaxation that follows a capture are VASP's. So are r²SCAN's own gap and band edges above, and the energy by which the perfect crystal traps a carrier, which therefore compares only roughly with the energies here.", "The level (+1/0) isn't settled, since if the localised hole comes out too deep, it comes out too near the valence band. At the level (0/−1) the hole is localised on a single O (one with 4 Ba and 1 Te neighbours). Its energy is taken from the orbital that it empties, in the distorted cell with that orbital filled, since r²SCAN would spread it out, and moves with the valence-band top from r²SCAN to HSE06.", "At a charge of −1, it has 6 O at 1.85 to 2.26 Å, where Nb had 6 O at 1.90 to 2.14 Å. At a charge of +1, it has 5 O at 1.82 to 1.99 Å, where Nb had 6 O at 1.90 to 2.14 Å (of which 1 O is now 2.37 Å away), and lies 0.4 Å off the site, and 2 O atoms have moved 0.7 Å off their sites, and two O have formed a bond of 1.52 Å. At a charge of 0 the defect has the localised hole. 67% of its orbital is on one O, with 21% in all on two more O nearby. The first O's bond to Te, of 1.88 Å, lengthens by 0.07 Å, and its 4 bonds to Ba, of 2.72 to 2.93 Å, lengthen by between 0.03 and 0.19 Å.", "These energies put the crystal 1 meV per atom above its competing phases of other formulas, which is within the functional's error, so it is taken as level with them, which narrows the chemical potentials' range or fixes them.", "At a charge of 0 the defect can capture an electron from the conduction-band bottom, which frees 3.50 eV. The atoms then move, by 2.7 amu^½ Å in mass-weighted distance, and give 1.03 eV to phonons, so the emission peaks at 2.47 eV. Of that relaxation, 0.37 eV is the correction for the cell's size, mostly for the ions' polarisation beyond it. The motion and its forces are only those within the cell. By the forces that set off that motion, the phonons' mean energy is 50 meV, and so the Huang–Rhys factor is 20. That makes the band 0.54 eV wide at half its height in the cold, and 0.62 eV at 300 K. The two states' parabolas cross 1.5 eV up, which is the classical barrier to capture without light. Any error in HSE06's gap passes into these energies. Stiff modes rule the phonons' mean energy, so the Huang–Rhys factor is a lower bound. This isn't the light of a transition within Ti's own d or f shells, which wasn't calculated. The electron is taken from its band's edge, though by this method it first traps itself in this crystal, by 1.24 eV, which would lower the zero-phonon line by as much. In our tests in GaN, this method's emission peaks were 0.15 to 0.9 eV too low.", "By this method a hole also traps itself in the perfect crystal, by 0.74 eV, so no more than the rest of its depth binds it to the defect.", "O₂ is taken as no richer than at 1000 K and 1 bar, and all else is at 0 K. With the Fermi level less than 2.13 eV below the conduction-band bottom its energy is below zero, so it would form until it had pushed the Fermi level back.", "The charge 0 is stable by only 0.17 eV, which is within this method's error, so it may not be stable at all. This Ti has no valence electron left to give once the defect's charge is −1, so at +1 the further holes are on the host's atoms. Only the nearest neighbours are listed, so longer bonds may be left out. In such a compound of Nb, HSE06's gap may be too wide as well as too narrow, and the levels' depths err with it. The edges' error also passes into the formation energies of charged states, and of those with a shallow or localised carrier.", "With two or more holes, this defect may have a lower structure than the search found, since two O atoms can then bond, and not every pair was tried. So the values that this is likeliest to change aren't given, and the others are for the structures that were found."]}, "run_times": {"this_property": ["Our DFT code, r²SCAN single point (19 atoms, 32 k-points): 12 s on 4 vCPUs (AMD EPYC).", "Our DFT code, HSE06 single point with band energies (19 atoms, 25 k-points, bands at 3 k-points): 44 s on 16 vCPUs (AMD EPYC).", "Our DFT code, r²SCAN single point with band energies (19 atoms, 64 k-points, bands at 4 k-points): 14 s on 4 vCPUs (AMD EPYC).", "Our DFT code, r²SCAN DFPT Γ-point phonons, permittivity and Born charges with their ground state (19 atoms, 32 k-points, further k-points of its own for the field's response): 43 s on 16 vCPUs (AMD EPYC).", "pydefect, finite-size charge corrections, 15 runs: 2 s each on 4 vCPUs, summing to 30 s.", "Our DFT code, r²SCAN single point, 4 runs (57 atoms, 1 k-point): from 21 s to 44 s (both of those: charged cell) on 4 vCPUs (Intel Xeon), summing to 2.0 min.", "Our DFT code, r²SCAN single point with band energies (19 atoms, 64 k-points, bands at 13 k-points): 47 s on 4 vCPUs (Intel Xeon).", "Its runs, timed or not, include those on the perfect crystal, and any on an element, but not those behind its hull of competing phases."]}}